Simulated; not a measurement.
{"formula": "TaVCo2Ge2", "space_group": "Pm", "property": "magnetic ground state among collinear orders", "method": {"name": "r²SCAN", "program": "dft", "known_error": "On insulators without a U in our tests, it told rightly whether a magnet has a net moment or is an antiferromagnet in 124 of 135, missed measured ordered moments by 0.4 μB on average, and gave an order to 9 of 22 that really have none. Its competing phases and elements may have used any of our builds. Put on one zero, their energies agreed within 0.13 meV per atom in nine of ten, but about one magnetic run in fifty ended in another state."}, "notes": ["The values leave out spin–orbit coupling.", "r²SCAN puts the magnetic metals Cr, Fe and Co too low in energy beside many of their compounds, so one that has been made can seem unstable, most of all where that element is among its competing phases.", "In an intermetallic compound, boride, carbide or silicide of a transition metal, the gap in r²SCAN can be too wide as well as too narrow."], "structure": {"cell": {"a": 7.879, "b": 3.943, "c": 11.818, "beta": 109.47}, "sites": [["Ta", "1a", 0, 0, 0], ["Ta", "1a", 0.25, 0, 0.4966], ["Ta", "1a", 0.5024, 0, 0.0004], ["Ta", "1b", 0.1234, 0.5, 0.7463], ["V", "1a", 0.7497, 0, 0.4985], ["V", "1b", 0.3766, 0.5, 0.2505], ["V", "1b", 0.6266, 0.5, 0.7484], ["V", "1b", 0.876, 0.5, 0.2501], ["Co", "1a", 0.0541, 0, 0.6186], ["Co", "1a", 0.3166, 0, 0.1291], ["Co", "1a", 0.5678, 0, 0.6241], ["Co", "1a", 0.8154, 0, 0.1305], ["Co", "1b", 0.1867, 0.5, 0.3686], ["Co", "1b", 0.4425, 0.5, 0.871], ["Co", "1b", 0.6867, 0.5, 0.3743], ["Co", "1b", 0.9311, 0.5, 0.8718], ["Ge", "1a", 0.1259, 0, 0.2487], ["Ge", "1a", 0.3794, 0, 0.7466], ["Ge", "1a", 0.6275, 0, 0.2538], ["Ge", "1a", 0.8703, 0, 0.7466], ["Ge", "1b", 0.252, 0.5, 0.0014], ["Ge", "1b", 0.5051, 0.5, 0.4989], ["Ge", "1b", 0.7518, 0.5, 0.002], ["Ge", "1b", 0.9935, 0.5, 0.4936]], "relaxed_in": "r²SCAN", "starting_structure": "a calculated one from the Open Quantum Materials Database"}, "values": {"magnetic_order": "none", "kind_of_order_is_decided_in_this_method": true, "net_moment_μB_per_formula_unit": 0.0}, "ground_state": {"method": "r²SCAN", "program": "dft", "energy_above_hull_meV_per_atom": 13}, "notes_on_the_results": {"notes": ["No moments survive from a start with parallel spins."]}}